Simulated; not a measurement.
{"step": "MoH(Cp)* → Mo(Cp)* + H*", "abbreviations": {"Cp": "cyclopentadienyl, C5H5"}, "face": "Mo₅Si₃(110)", "about": "Part of a network of reactions for the thermal atomic layer deposition of Mo5Si3 on itself. The slab was cut from the crystal at rev-vdW-DF2's lattice (a = 9.661, c = 4.905 Å), and is 6.8 Å thick, with its lowest 39% of atoms held and Si outermost. In rev-vdW-DF2 it had the lowest surface energy of 18 endings of 3 low-index faces that aren't polar, each in its smallest cell, at chemical potentials midway between those of the film's equilibria with its two neighbouring solids. In rev-vdW-DF2's tests of this slab with Cl, CO and an adatom, a finer k-mesh than the energies' moved an energy of adsorption by up to 0.01 eV (0.7%), a wider cell (where the site was the same) by 0.010 eV (0.5%), and more held layers by 0.11 eV (5.8%), where the percentages are of those energies' mean size.", "method": "Plane-wave PAW DFT in our DFT code. rev-vdW-DF2 made the structures and vibrations, from starts that learned potentials proposed, and r²SCAN+rVV10, optB88-vdW and RPBE are single points on those structures. optB88-vdW is close kin to rev-vdW-DF2, so their agreement shows little, and RPBE has no dispersion, so it binds large fragments too weakly. A star marks what is adsorbed. Each fragment is alone in its cell on a clean face, where a film that grows is crowded and rough. Energies are electronic, with no zero-point energy unless they say so. The slab is Mo30Si24, with its lowest 21 atoms held, in a cell of 1.01 nm² by 22.5 Å, with a dipole correction. Its k-mesh is 2×2 shifted for structures and 3×3 for energies, which are extrapolated from a Gaussian smearing of 0.2 eV. Each energy had a search for lower electronic states. rev-vdW-DF2's also tested for a magnet, and the other methods have spin only where it found one. Wavenumbers are with the slab held still, so by the reduced mass the stretch of a bond to one of its atoms is too low, by up to about half where that atom is much the lighter. Reactants and products are each at their lowest found, and apart, from runs that aren't among those timed here. Atoms count as bonded within 1.22 times the sum of their covalent radii plus 0.1 Å, and hollows of different stacking aren't told apart.", "search": "The learned potential PET-MAD began 18 scans and 40 guesses with the bonds half made, and refined the lowest, which it also tried at 24 other places. Another learned potential climbed from 32 copies of the lowest tops. DFT tried 1 of the lowest paths, and a lower one may exist. Moves between sites and conformers are taken to be faster than the step. One calculator jumped between all these structures, which is the likely cause of any warning on its trajectory's energy.", "known_errors": ["Against 15 barriers of small molecules on Ru, Rh, Ir and NiAl, derived from measurements (three are those of functionals that match molecular beams, one of them RPBE), the mean absolute error was 0.41 eV (46% of the mean size) in rev-vdW-DF2, 0.50 (55%) in r²SCAN+rVV10, 0.35 (39%) in optB88-vdW and 0.16 (18%) in RPBE. On average rev-vdW-DF2 put the 7 from the gas 0.56 eV (77%) too low, the 5 splittings on the surface 0.29 eV (31%) too low and the 3 recombinations 0.28 eV (22%) too high. In rev-vdW-DF2, 29 differences between them of over 0.2 eV (0.87 on average) were 58% off, and 86% had the right sign. So rev-vdW-DF2 missed our pass mark (0.2 eV and 25%, with differences under 50% off and 85% right in sign). RPBE met it. Trends between faces are barely tested. No measured case had a halogen, a precursor or a large ligand, or was on Mo or a silicide.", "In all 26 whole reactions that were checked against tabulated enthalpies (of metal halides, carbonyls and RuO₄), all four methods put the way from the gaseous precursor to the film too far uphill, by a mean 1.6 to 1.9 eV a molecule (47% to 57% of the mean size). Their spread doesn't show this error, and how it's shared among the steps is unknown.", "A random 162 steps were searched again on PET-MAD alone, about three times as hard and from another seed. In rev-vdW-DF2 its top was over 0.1 eV lower (about 14% of a typical barrier) in 24, and that much higher in 11. Only 10 of the lower ones were converged saddles that lead to the products, and those were at most 0.5 eV lower.", "As a test of the program alone, VASP made r²SCAN+rVV10 single points on the same structures for 1099 steps of smaller fragments without spin. Its barriers differed from our DFT code's by a mean 0.004 eV (0.6% of their mean size), and by at most 0.03."], "outcome": "The top is a saddle that was converged on DFT's forces, with a negative curvature along its mode. DFT relaxations from its two sides gave the structures before and after it. Those could stop at 0.05 eV/Å, so either may be a shelf and no true minimum.", "top_above_the_reactants_eV": {"rev-vdW-DF2": 0.07, "r²SCAN+rVV10": 0.06, "optB88-vdW": 0.08, "RPBE": 0.08, "range": "0.02 eV, of values near zero (0.02 eV without RPBE)"}, "reaction_energy_eV": {"rev-vdW-DF2": -0.08, "r²SCAN+rVV10": -0.11, "optB88-vdW": -0.09, "RPBE": -0.11, "range": "0.03 eV, of values near zero (0.03 eV without RPBE)", "signs": "agree"}, "rates": {"about": "By transition-state theory, at kT/h over the highest in free energy of the top and the two sides, with no tunnelling, diffusion or count of equivalent paths. Where two fragments meet, a constant is per site, and is to be multiplied by both coverages. The adsorbate's atoms vibrate harmonically on a rigid slab, with imaginary modes and those under 50 cm⁻¹ raised to that, which understates the entropy of what is loosely bound.", "°C": [200, 300, 400], "forward": {"rev-vdW-DF2_zero_point_change_to_the_top_eV": -0.06, "rev-vdW-DF2_prefactor_over_the_top_at_300_°C_per_s": "7.4e+12", "log10_rate_constant_per_s": {"rev-vdW-DF2": [12.6, 12.7, 12.8], "r²SCAN+rVV10": [12.7, 12.8, 12.8], "optB88-vdW": [12.6, 12.7, 12.7], "RPBE": [12.5, 12.7, 12.7], "range": [0.2, 0.1, 0.1], "range_without_RPBE": [0.1, 0.1, 0.1]}}, "backward": {"rev-vdW-DF2_zero_point_change_to_the_top_eV": -0.05, "rev-vdW-DF2_prefactor_over_the_top_at_300_°C_per_s": "6.8e+12", "log10_rate_constant_per_s": {"rev-vdW-DF2": [11.7, 12.0, 12.1], "r²SCAN+rVV10": [11.5, 11.8, 12.0], "optB88-vdW": [11.5, 11.8, 12.0], "RPBE": [11.3, 11.6, 11.8], "range": [0.4, 0.4, 0.3], "range_without_RPBE": [0.2, 0.2, 0.1]}}}, "in_rev-vdW-DF2": {"apart": {"MoH(Cp)*": "Mo to 3 Mo and 3 Si; H to 1 Mo", "Mo(Cp)*": "Mo to 3 Mo and 3 Si", "H*": "H to 2 Mo"}, "along_the_path": {"before": {"eV_against_the_top_on_the_structures_mesh": -0.05, "parting_Mo1–H12_Å": 1.84, "bonded": "Mo to 3 Mo and 3 Si; H to 1 Mo"}, "top": {"eV_against_the_top_on_the_structures_mesh": 0.0, "parting_Mo1–H12_Å": 2.15, "bonded": "Mo to 3 Mo and 3 Si; H to 1 Mo"}, "after": {"eV_against_the_top_on_the_structures_mesh": -0.16, "parting_Mo1–H12_Å": 3.08, "bonded": "Mo to 3 Mo and 3 Si; H to 2 Mo"}}, "at_the_top": {"bonds_to_the_slab_Å": {"Mo1–Si(s)": [2.42, 2.47, 2.48], "Mo1–Mo(s)": [2.97, 3.09, 3.16], "H12–Mo(s)": [1.86]}, "own_bonds_Å": {"Mo1–C2": 2.32, "Mo1–C4": 2.33, "C2–C4": 1.43, "Mo1–C6": 2.35, "C4–C6": 1.43, "Mo1–C8": 2.34, "C6–C8": 1.42, "Mo1–C10": 2.32, "C2–C10": 1.43, "C8–C10": 1.43, "Mo1–H12": 2.15}, "bader_charge_e": -0.01, "bader_charges_e": {"Mo1": 0.65, "C2": -0.13, "C4": -0.12, "C6": -0.12, "C8": -0.12, "C10": -0.13}, "work_function_eV": {"clean": 4.92, "with_it": 4.27}, "d_band_centre_of_the_bonded_atoms_when_clean_eV": -0.35, "largest_move_of_a_slab_atom_Å": 0.21, "wavenumbers_cm-1": "413i 66 69 78 157 170 207 348 356 360 564 585 595 789 801 812 815 819 878 888 991 994 1044 1047 1101 1243 1343 1347 1403 1408 1418 3117 3138 3144 3151 3158", "structure_Å": "Mo1 0.00 0.00 0.85; C2 -1.54 0.32 2.56; H3 -2.50 0.80 2.38; C4 -0.33 0.98 2.94; H5 -0.21 2.04 3.12; C6 0.69 -0.01 3.09; H7 1.72 0.16 3.39; C8 0.11 -1.28 2.80; H9 0.63 -2.24 2.81; C10 -1.26 -1.08 2.47; H11 -1.98 -1.86 2.20; H12 0.55 -2.03 0.42; Mo(s) 0.60 0.70 -1.97; Si(s) -1.21 -0.99 -1.00; Mo(s) 1.73 -1.78 -1.00; Mo(s) -1.95 1.65 -1.01; Si(s) 2.25 0.68 0.09; Si(s) 0.42 2.32 0.08"}}, "run_times": ["a search for a fragment's poses with the learned potential PET-MAD (66 atoms): 769 s on 16 vCPUs (Intel Xeon).", "a search for a step's saddles with the learned potential PET-MAD (66 atoms): 520 s on 16 vCPUs (AMD EPYC).", "rev-vdW-DF2 search for a saddle and its ends in our DFT code, with the learned potential PET-MAD choosing the steps (66 atoms): 401 s on 16 vCPUs (Intel Xeon).", "rev-vdW-DF2 relaxation of a slab in our DFT code (54 atoms): 20 s on 16 vCPUs (AMD EPYC).", "rev-vdW-DF2 single point on a slab in our DFT code, with a search for lower electronic states, 3 runs (54 to 66 atoms): 14 to 159 s each on 16 vCPUs (AMD EPYC, Intel Xeon).", "r²SCAN+rVV10 single point on a slab in our DFT code, with a search for lower electronic states, 2 runs (54 to 66 atoms): 105 to 297 s each on 16 vCPUs (Intel Xeon).", "optB88-vdW single point on a slab in our DFT code, with a search for lower electronic states, 2 runs (54 to 66 atoms): 19 to 55 s each on 16 vCPUs (AMD EPYC, Intel Xeon).", "RPBE single point on a slab in our DFT code, with a search for lower electronic states, 2 runs (54 to 66 atoms): 16 to 65 s each on 16 vCPUs (AMD EPYC, Intel Xeon).", "searches for saddles and their ends with a learned potential, and not DFT (66 atoms): 34 s on one shared H100.", "rev-vdW-DF2 force constants of an adsorbate by finite differences in our DFT code, 2 runs (66 atoms): 344 to 829 s each on 16 vCPUs (AMD EPYC, Intel Xeon)."]}